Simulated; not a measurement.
{"material": "amorphous Si₆₃La₃₇ oxynitride with 22% N", "nominal_atomic_percent": {"La": 14.04, "N": 13.65, "O": 48.4, "Si": 23.91}, "how_its_cells_were_made": "The learned potential PET-MAD-S 1.6 cooled 6 melts of about 101 atoms (starting temperature 3700 to 4300 K) at 81 to 95 K/ps, with its pressure corrected to DFT's, to 45% of their starting temperature, and then to 300 K in a few ps. VASP, in r²SCAN+rVV10 without spin, then relaxed each glass's atoms and volume at 0 K. Springs kept the hot anions from pairing. So fast a quench leaves more disorder than a real glass has, and the composition may really crystallise or unmix.", "cell": "Number 3 of 6. One cell's values scatter about the glass's.", "atoms_in_the_cell": {"La": 14, "N": 14, "O": 48, "Si": 24}, "structure": {"method": "A learned potential's quench, last relaxed in r²SCAN+rVV10 by our DFT code.", "cubic_cell_side_angstrom": 11.158, "positions_angstrom": {"La": [[9.29, 0.98, 9.48], [10.89, 6.81, 4.28], [8.14, 6.25, 1.31], [6.59, 6.94, 5.58], [2.0, 9.01, 6.64], [10.63, 9.12, 0.85], [2.71, 2.41, 9.04], [5.09, 8.98, 1.99], [1.22, 1.19, 1.1], [4.83, 3.34, 5.82], [0.26, 4.43, 7.46], [8.6, 0.94, 5.6], [2.18, 5.73, 0.95], [6.21, 7.7, 9.34]], "N": [[6.94, 0.89, 10.49], [7.03, 4.49, 2.55], [1.7, 11.09, 7.99], [1.3, 9.16, 4.24], [1.1, 7.5, 10.49], [7.28, 4.28, 5.33], [2.09, 5.41, 3.38], [2.69, 3.01, 4.7], [9.15, 3.57, 9.79], [0.32, 4.97, 10.63], [0.92, 0.58, 5.35], [6.58, 2.02, 4.0], [4.87, 5.47, 4.17], [3.29, 4.35, 7.55]], "O": [[6.52, 9.3, 0.1], [8.86, 10.6, 0.18], [6.0, 0.05, 6.14], [9.05, 2.94, 3.58], [2.53, 7.02, 8.19], [3.68, 0.88, 5.65], [2.71, 9.5, 1.75], [7.24, 5.63, 10.3], [4.74, 2.67, 10.64], [3.38, 7.62, 3.33], [4.08, 9.38, 5.65], [3.83, 7.11, 10.55], [0.32, 2.3, 10.18], [2.6, 3.11, 0.7], [6.57, 8.66, 3.87], [4.71, 1.81, 1.96], [7.68, 0.61, 7.79], [8.68, 7.52, 4.63], [10.2, 3.0, 1.1], [11.09, 10.94, 2.6], [5.88, 9.72, 8.35], [5.0, 10.99, 3.67], [9.5, 5.76, 6.33], [8.79, 8.44, 2.28], [0.47, 10.59, 10.46], [2.74, 0.55, 10.47], [2.76, 9.27, 9.38], [9.7, 7.18, 10.99], [1.03, 2.34, 7.34], [5.06, 6.58, 7.44], [6.69, 0.0, 1.88], [2.96, 6.56, 5.78], [2.23, 0.57, 3.35], [0.47, 4.67, 5.23], [10.02, 5.23, 2.59], [5.79, 6.71, 1.84], [8.72, 10.22, 4.39], [5.17, 1.24, 8.44], [10.38, 6.46, 8.61], [8.17, 7.76, 7.58], [0.52, 3.14, 3.1], [7.73, 5.0, 7.85], [0.92, 7.56, 2.2], [4.49, 4.49, 1.54], [6.61, 3.25, 9.1], [9.43, 3.17, 6.73], [10.87, 7.91, 6.55], [10.23, 0.45, 7.33]], "Si": [[7.25, 10.77, 0.34], [4.19, 2.99, 0.99], [0.61, 0.8, 7.05], [8.46, 4.42, 6.51], [2.37, 1.4, 4.78], [5.85, 1.03, 2.87], [5.55, 5.27, 2.58], [6.18, 0.01, 7.8], [7.46, 3.48, 3.8], [5.94, 1.95, 9.77], [7.75, 4.38, 9.38], [0.9, 10.77, 3.89], [1.87, 10.63, 9.6], [2.57, 7.7, 9.74], [4.69, 10.78, 5.27], [2.06, 8.54, 2.85], [9.63, 7.16, 7.3], [10.19, 3.63, 2.62], [3.53, 5.99, 7.31], [3.33, 6.19, 4.19], [10.94, 6.52, 10.17], [1.5, 4.03, 4.13], [10.55, 3.57, 10.7], [8.21, 8.84, 3.76]]}}, "density": {"method": "The volume that VASP's r²SCAN+rVV10 gave after the learned potential's quench.", "known_error": "It was 4% from the measured density (root mean square) in 45 oxide glasses and dense films.", "g_per_cm3": 4.28}, "thermal_conductivity": {"method": "Calculated by the harmonic theory of Allen and Feldman, in r²SCAN+rVV10 without spin, by our plane-wave PAW DFT code. That relaxed the cell's atoms again at its volume, to 0.003 eV/Å, and found its force constants by perturbation theory, at 500 eV and Γ. They were interpolated to 4×4×4 wavevectors, with the long-ranged forces of the Born charges. A mode's diffusivity sums its couplings to the others by the heat flux, and we gave that sum's delta function a Gaussian's standard deviation of 1.3 meV, which is four spacings of the lower half of the modes. The modes have Bose–Einstein statistics, and the structure is frozen at every temperature. Anharmonicity, the long free paths of sound waves, any electrons' heat and a film's interfaces are left out.", "known_error": "It usually reads low, and it failed its check on films. For about 55 bulk oxide glasses at room temperature, it gave a median 0.8 of the measured value, and 0.65 to 1.1 for eight in ten. About a quarter of those were measured as diffusivities, which we multiplied by our own heat capacities. For 19 oxide and nitride films the median was 0.8 too, but that range was 0.5 to 1.6, and it predicted the changes between one laboratory's films no better than assuming none. In–Zn and In–Ga–Zn oxides read 0.45 to 0.75, and no oxide of Hf or Zr could be checked. Other temperatures are nearly unchecked, and the cold values can be much lower still, as Si₃N₄'s was at 100 K.", "at_300_k_w_per_m_k": 0.704, "along_x_y_and_z_at_300_k_w_per_m_k": [0.626, 0.662, 0.824], "by_temperature_w_per_m_k": {"100 K": 0.364, "150 K": 0.495, "200 K": 0.588, "250 K": 0.654, "300 K": 0.704, "400 K": 0.771, "500 K": 0.811, "600 K": 0.838}}, "dielectric_response": {"method": "Perturbation theory in r²SCAN+rVV10 by our DFT code, on a shifted 2×2×2 mesh, with the ions' part from the harmonic modes at Γ. One soft mode can dominate that part in a cell.", "known_error": "These weren't themselves checked against measurements. In 356 oxide cells both constants were a median 2% above those of a method in VASP, whose static constant erred by about 25% against measured oxides. That one was 1.6 to 1.8 times too high for five of nine films with much La or Zr, and only 0.4 to 0.6 of the four highest measured constants, those of Nb₂O₅, SrTa₂O₆, LaLuO₃ and a bismuth borate.", "electronic_dielectric_constant": 3.45, "static_dielectric_constant": 13.5, "mean_born_charges_e": {"La": 4.04, "N": -2.41, "O": -2.08, "Si": 3.2}}, "run_times": ["r²SCAN+rVV10 relaxation, perturbation theory with a field and Allen–Feldman sums in our DFT code (100 atoms): 491 s on 16 vCPUs (AMD EPYC)."]}